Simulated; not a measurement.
{"step": "SiCl* + H* → HCl* + Si*", "face": "NiSi(111)", "about": "Part of a network of reactions for the thermal atomic layer deposition of NiSi on itself. The slab was cut from the crystal at rev-vdW-DF2's lattice (a = 5.156, b = 3.364, c = 5.600 Å), and is 8.2 Å thick, with its lowest 57% of atoms held and Ni and Si outermost. In rev-vdW-DF2 it had the lowest surface energy, by only 1 to 3%, of 39 endings of 9 low-index faces that aren't polar, each in its smallest cell, at chemical potentials midway between those of the film's equilibria with its two neighbouring solids. In rev-vdW-DF2's tests of this slab with Cl, CO and an adatom, a finer k-mesh than the energies' moved an energy of adsorption by up to 0.01 eV (0.8%), a wider cell (where the site was the same) by 0.009 eV (0.7%), and more held layers by 0.03 eV (2.3%), where the percentages are of those energies' mean size.", "method": "Plane-wave PAW DFT in our DFT code. rev-vdW-DF2 made the structures and vibrations, from starts that learned potentials proposed, and r²SCAN+rVV10, optB88-vdW and RPBE are single points on those structures. optB88-vdW is close kin to rev-vdW-DF2, so their agreement shows little, and RPBE has no dispersion, so it binds large fragments too weakly. A star marks what is adsorbed. Each fragment is alone in its cell on a clean face, where a film that grows is crowded and rough. Energies are electronic, with no zero-point energy unless they say so. The slab is Ni42Si48, with its lowest 51 atoms held, in a cell of 1.16 nm² by 25 Å, with a dipole correction. Its k-mesh is 2×2 shifted for structures and 3×3 shifted for energies, which are extrapolated from a Gaussian smearing of 0.2 eV. Each energy had a search for lower electronic states. rev-vdW-DF2's also tested for a magnet, and the other methods have spin only where it found one. Wavenumbers are with the slab held still, so by the reduced mass the stretch of a bond to one of its atoms is too low, by up to about half where that atom is much the lighter. Reactants and products are each at their lowest found, and apart, from runs that aren't among those timed here. Atoms count as bonded within 1.22 times the sum of their covalent radii plus 0.1 Å, and hollows of different stacking aren't told apart.", "search": "The learned potential PET-MAD began 18 scans and 40 guesses with the bonds half made, and refined the lowest, which it also tried at 24 other places. Another learned potential climbed from 32 copies of the lowest tops. DFT tried 2 of the lowest paths, and a lower one may exist. Moves between sites and conformers are taken to be faster than the step. One calculator jumped between all these structures, which is the likely cause of any warning on its trajectory's energy.", "known_errors": ["Against 15 barriers of small molecules on Ru, Rh, Ir and NiAl, derived from measurements (three are those of functionals that match molecular beams, one of them RPBE), the mean absolute error was 0.41 eV (46% of the mean size) in rev-vdW-DF2, 0.50 (55%) in r²SCAN+rVV10, 0.35 (39%) in optB88-vdW and 0.16 (18%) in RPBE. On average rev-vdW-DF2 put the 7 from the gas 0.56 eV (77%) too low, the 5 splittings on the surface 0.29 eV (31%) too low and the 3 recombinations 0.28 eV (22%) too high. In rev-vdW-DF2, 29 differences between them of over 0.2 eV (0.87 on average) were 58% off, and 86% had the right sign. So rev-vdW-DF2 missed our pass mark (0.2 eV and 25%, with differences under 50% off and 85% right in sign). RPBE met it. Trends between faces are barely tested. No measured case had a halogen, a precursor or a large ligand, or was on Mo or a silicide.", "A random 162 steps were searched again on PET-MAD alone, about three times as hard and from another seed. In rev-vdW-DF2 its top was over 0.1 eV lower (about 14% of a typical barrier) in 24, and that much higher in 11. Only 10 of the lower ones were converged saddles that lead to the products, and those were at most 0.5 eV lower.", "As a test of the program alone, VASP made r²SCAN+rVV10 single points on the same structures for 1099 steps of smaller fragments without spin. Its barriers differed from our DFT code's by a mean 0.004 eV (0.6% of their mean size), and by at most 0.03."], "outcome": "The top is a saddle that was converged on DFT's forces, with a negative curvature along its mode. DFT relaxations from its two sides gave the structures before and after it. Those could stop at 0.05 eV/Å, so either may be a shelf and no true minimum.", "top_above_the_reactants_eV": {"rev-vdW-DF2": 1.69, "r²SCAN+rVV10": 1.91, "optB88-vdW": 1.77, "RPBE": 1.76, "range": "0.22 eV, 12% of their mean size (0.22 eV without RPBE)"}, "reaction_energy_eV": {"rev-vdW-DF2": 1.51, "r²SCAN+rVV10": 1.72, "optB88-vdW": 1.55, "RPBE": 1.5, "range": "0.22 eV, 14% of their mean size (0.21 eV without RPBE)", "signs": "agree"}, "rates": {"about": "By transition-state theory, at kT/h over the highest in free energy of the top and the two sides, with no tunnelling, diffusion or count of equivalent paths. Where two fragments meet, a constant is per site, and is to be multiplied by both coverages. The adsorbate's atoms vibrate harmonically on a rigid slab, with imaginary modes and those under 50 cm⁻¹ raised to that, which understates the entropy of what is loosely bound.", "°C": [200, 300, 400], "forward": {"rev-vdW-DF2_zero_point_change_to_the_top_eV": -0.1, "rev-vdW-DF2_prefactor_over_the_top_at_300_°C_per_s": "6.4e+12", "log10_rate_constant_per_s": {"rev-vdW-DF2": [-4.2, -1.2, 0.9], "r²SCAN+rVV10": [-6.5, -3.1, -0.7], "optB88-vdW": [-5.1, -1.9, 0.3], "RPBE": [-4.9, -1.8, 0.4], "range": [2.3, 1.9, 1.6], "range_without_RPBE": [2.3, 1.9, 1.6]}}, "backward": {"rev-vdW-DF2_zero_point_change_to_the_top_eV": -0.07, "rev-vdW-DF2_prefactor_over_the_top_at_300_°C_per_s": "4.8e+11", "log10_rate_constant_per_s": {"rev-vdW-DF2": [10.5, 10.7, 10.8], "r²SCAN+rVV10": [10.5, 10.7, 10.8], "optB88-vdW": [10.1, 10.4, 10.6], "RPBE": [9.6, 10.0, 10.2], "range": [0.9, 0.7, 0.6], "range_without_RPBE": [0.4, 0.3, 0.2]}}}, "in_rev-vdW-DF2": {"apart": {"SiCl*": "Si to 2 Ni and 3 Si", "H*": "H to 1 Si", "HCl*": "no bond to the slab", "Si*": "Si to 2 Ni and 3 Si"}, "along_the_path": {"before": {"eV_against_the_top_on_the_structures_mesh": -1.31, "parting_Si1–Cl2_Å": 2.1, "forming_Cl2–H3_Å": 2.99, "bonded": "Si to 2 Ni and 3 Si; H to 1 Si"}, "top": {"eV_against_the_top_on_the_structures_mesh": 0.0, "parting_Si1–Cl2_Å": 2.73, "forming_Cl2–H3_Å": 1.48, "bonded": "Si to 2 Ni and 3 Si"}, "after": {"eV_against_the_top_on_the_structures_mesh": -0.12, "parting_Si1–Cl2_Å": 3.63, "forming_Cl2–H3_Å": 1.31, "bonded": "Si to 3 Ni and 3 Si"}}, "at_the_top": {"bonds_to_the_slab_Å": {"Si1–Si(s)": [2.36, 2.38, 2.4], "Si1–Ni(s)": [2.46, 2.57]}, "own_bonds_Å": {"Cl2–H3": 1.48}, "bader_charge_e": -0.07, "bader_charges_e": {"Si1": 0.15, "Cl2": -0.39, "H3": 0.17}, "work_function_eV": {"clean": 4.92, "with_it": 5.08}, "d_band_centre_of_the_bonded_atoms_when_clean_eV": -2.1, "largest_move_of_a_slab_atom_Å": 0.32, "wavenumbers_cm-1": "333i 61 96 184 294 301 513 589 829", "structure_Å": "Si1 0.00 0.00 0.53; Cl2 0.41 1.81 2.53; H3 1.23 2.45 1.48; Ni(s) 1.26 0.91 -1.39; Si(s) -0.80 1.88 -0.74; Si(s) -1.14 -1.96 -0.20; Ni(s) -2.46 0.12 -0.22; Si(s) 2.18 -0.78 0.10"}}, "run_times": ["a search for a fragment's poses with the learned potential PET-MAD (92 atoms): 185 s on 16 vCPUs (AMD EPYC).", "a search for a step's saddles with the learned potential PET-MAD (93 atoms): 1,789 s on 16 vCPUs (AMD EPYC).", "rev-vdW-DF2 search for a saddle and its ends in our DFT code, with the learned potential PET-MAD choosing the steps (93 atoms): 548 s on 16 vCPUs (AMD EPYC).", "rev-vdW-DF2 relaxation of a slab in our DFT code (90 atoms): 40 s on 16 vCPUs (AMD EPYC).", "rev-vdW-DF2 single point on a slab in our DFT code, with a search for lower electronic states, 3 runs (90 to 93 atoms): 27 to 370 s each on 16 vCPUs (AMD EPYC).", "r²SCAN+rVV10 single point on a slab in our DFT code, with a search for lower electronic states, 2 runs (90 to 93 atoms): 126 to 165 s each on 16 vCPUs (AMD EPYC).", "optB88-vdW single point on a slab in our DFT code, with a search for lower electronic states, 2 runs (90 to 93 atoms): 44 to 75 s each on 16 vCPUs (AMD EPYC).", "RPBE single point on a slab in our DFT code, with a search for lower electronic states, 2 runs (90 to 93 atoms): 29 to 53 s each on 16 vCPUs (AMD EPYC).", "searches for saddles and their ends with a learned potential, and not DFT (93 atoms): 22 s on one shared H100.", "rev-vdW-DF2 force constants of an adsorbate by finite differences in our DFT code (93 atoms): 316 s on 16 vCPUs (AMD EPYC)."]}